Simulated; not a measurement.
{"formula": "Rb2ThPuTe4", "space_group": "P2/m", "property": "relaxed structure and formation energy", "method": {"name": "r²SCAN+rVV10", "program": "dft", "known_error": "On compounds of Pa to Cm in our tests, with or without rVV10, it missed over 50 measured formation enthalpies by 0.07 to 0.08 eV per atom and 147 volumes by 2.2% on average."}, "notes": ["A learned potential took the relaxation's first steps, and DFT finished it. No distortion of lower symmetry was looked for, except any that an order of spins or orbitals brings, so the crystal may be unstable against one.", "The values with spin–orbit coupling rest on a further run, with no atom moved and the spins started along c. All the others leave it out. With Pa to Cm we haven't tested the coupling's effect on the formation energy against measurement, and it can differ much between functionals and between programs.", "The hull is built from a list of measured and predicted phases of these elements, in the same method. Most of those were relaxed by a learned potential and then loosely by DFT, which in a few left the potential's cell as it was.", "In our tests the cohesive energies of Th to Cm missed by up to 1 eV per atom.", "The density takes Pu's mass number as 244.", "The states at the Fermi level are averaged over about 0.1 eV.", "A label such as Rb1 counts that element's sites, in the structure's order.", "The formation energy is relative to bcc Rb, fcc Th, distorted δ-Pu (not its usual form, antiferromagnetic in r²SCAN+rVV10, unlike the real metal) and trigonal Te.", "Our list of phases has no other structure of this formula, so none was compared.", "A partly filled 5f shell has several states in r²SCAN, and a calculation can end in one that is up to 0.1 eV per atom above the lowest, with another gap and another ranking of the magnetic orders. In our tests, r²SCAN's volumes for metals with moments on plutonium ran from 6% too small to 10% too large.", "The moments on plutonium are the spins alone, without the orbital moment, which opposes the spin and is usually as large or larger. The real moments on plutonium, and their order, may be quite different, and in many such metals they vanish. With five 5f electrons plutonium's real moment is about 1 μB at most, and with six it is zero, so a larger spin here doesn't mean a larger real moment.", "Thorium and plutonium have no stable isotopes, so this crystal is radioactive.", "DFT can miss strong correlation in the 5f bands of plutonium, so the real states at the Fermi level may be quite different.", "r²SCAN+rVV10 can give a metal moments that are too large, or that the real one lacks, and can choose the wrong order."], "caution": "Some of these results are doubtful; see the notes after them.", "values": {"formation_energy_eV_per_atom": -1.449, "energy_above_hull_meV_per_atom": 8, "cohesive_energy_eV_per_atom": 4.17, "band_gap_eV": 0.0, "states_at_fermi_level_per_eV_per_atom": 0.53, "unenhanced_sommerfeld_coefficient_mJ_per_K2_per_mol_of_atoms": 1.25, "density_g_per_cm3": 6.2, "volume_Å3_per_atom": 38.72, "magnetic_order": "antiferromagnetic", "kind_of_order_is_decided_in_this_method": false, "net_moment_μB_per_formula_unit": 0.0, "formation_energy_with_spin_orbit_eV_per_atom": -1.421, "band_gap_with_spin_orbit_eV": 0.0, "states_at_fermi_level_with_spin_orbit_per_eV_per_atom": 0.6, "dimensions_of_bonding": 3, "is_polar": false, "nearest_neighbours_Å": {"Th–Te": 3.14, "Pu–Te": 3.21, "Rb–Te": 3.59}, "neighbours": {"Rb1": "6 Te (2 at 3.59 and 4 at 3.61 Å) [RbTe₆ octahedron, angles 78 to 102°]", "Rb2": "6 Te (4 at 3.63 and 2 at 3.66 Å) [RbTe₆ octahedron, angles 79 to 101°]", "Th": "6 Te (2 at 3.14 and 4 at 3.18 Å) [ThTe₆ octahedron]", "Pu": "6 Te at 3.21 Å [PuTe₆ octahedron, angles 87 to 93°]", "Te1": "2 Th at 3.18 Å, 1 Pu at 3.21 Å and 3 Rb (1 at 3.59 and 2 at 3.63 Å)", "Te2": "1 Th at 3.14 Å, 2 Pu at 3.21 Å and 3 Rb (2 at 3.61 and 1 at 3.66 Å)"}, "lowest_mixture_of_other_formulas": [{"formula": "Rb2ThTe3", "space_group": "C2/m", "share_of_atoms": 0.75, "formation_energy_eV_per_atom": -1.46, "structure_is_by_analogy": true}, {"formula": "PuTe", "space_group": "Fm-3m", "share_of_atoms": 0.25, "formation_energy_eV_per_atom": -1.446, "structure_is_from": "the Materials Project"}], "energy_above_that_mixture_meV_per_atom": 8}, "structure": {"cell": {"a": 7.954, "b": 4.608, "c": 8.859, "beta": 107.42}, "sites": [["Rb", "1a", 0, 0, 0], ["Rb", "1e", 0.5, 0.5, 0], ["Th", "1f", 0, 0.5, 0.5], ["Pu", "1g", 0.5, 0, 0.5], ["Te", "2m", 0.2323, 0, 0.709], ["Te", "2n", 0.258, 0.5, 0.2922]], "relaxed_in": "r²SCAN+rVV10", "before_relaxation": {"source": "a calculated one from the Alexandria database", "space_group": "P2/m", "cell": {"a": 7.978, "b": 4.619, "c": 8.997, "beta": 107.21}, "sites": [["Rb", "1a", 0, 0, 0], ["Rb", "1e", 0.5, 0.5, 0], ["Th", "1f", 0, 0.5, 0.5], ["Pu", "1g", 0.5, 0, 0.5], ["Te", "2m", 0.2315, 0, 0.7056], ["Te", "2n", 0.261, 0.5, 0.2967]]}}, "notes_on_the_results": {"notes": ["Through its 6 Te, Th shares edges with 2 Th and 4 Pu. Through its 6 Te, Pu shares edges with 4 Th and 2 Pu. That count leaves out Rb.", "The magnetic order is undecided, since the lowest states are too close to rank with confidence."]}, "run_times": {"relaxation_and_ground_state": ["The learned potential PET-OMat, first guess at the structure, which DFT may not use (8 atoms): 7 s on 4 vCPUs (Intel Xeon).", "r²SCAN+rVV10 single point (8 atoms, 32 k-points, spin-polarised): 1.7 min on 4 vCPUs (Intel Xeon).", "r²SCAN+rVV10 single point, 10 runs (spin-polarised, light settings): from 41 s (8 atoms, 144 k-points) to 2.9 min (16 atoms, 72 k-points) on 16 vCPUs (Intel Xeon), summing to 16 min.", "r²SCAN+rVV10 relaxation, 4 runs (spin-polarised): from 5.7 min (16 atoms, 144 k-points, 2 steps) to 11 min (8 atoms, 288 k-points, 4 steps) on 16 vCPUs, summing to 30 min.", "r²SCAN+rVV10 single point with band energies (16 atoms, 144 k-points, bands at 135 k-points, spin-polarised): 3.5 min on 16 vCPUs (Intel Xeon).", "r²SCAN+rVV10 single point with density of states (16 atoms, 32 k-points, 256-point k-mesh for the density of states, spin-polarised): 2.2 min on 16 vCPUs (AMD EPYC).", "r²SCAN+rVV10+SOC single point with density of states (16 atoms, 32 k-points, 256-point k-mesh for the density of states): 64 min on 16 vCPUs (Intel Xeon).", "Together these used 31 vCPU-hours."]}}